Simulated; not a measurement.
{"formula": "MgCoGe2", "space_group": "Cmcm", "property": "Bader charges", "method": {"name": "r²SCAN, with Bader's analysis of the density", "program": "our DFT code", "known_error": "In our tests on over 100 crystals, our DFT code's and VASP's mean charges of an element differed by 0.01 e in the median, and by about 0.3 e at most, in perchlorates, where our DFT code's match a calculation with all the electrons."}, "notes": ["A Bader charge is not an oxidation state: in a salt it's usually smaller, and in an alloy it also counts how the atoms share the space.", "Our own script averages the atoms' charges, and gives any maximum of the density on a bond between two like atoms of a non-metal or metalloid to those atoms.", "Electrons between the atoms, as in an electride, count as an atom's unless the density has a maximum there.", "The remaining notes are on the crystal's structure and ground state.", "r²SCAN puts the magnetic metals Cr, Fe and Co too low in energy beside many of their compounds, so one that has been made can seem unstable, most of all where that element is among its competing phases."], "structure": {"cell": {"a": 3.641, "b": 9.208, "c": 7.182}, "sites": [["Mg", "4c", 0, 0.0626, 0.25], ["Co", "4c", 0, 0.7827, 0.25], ["Ge", "8f", 0, 0.3528, 0.0446]], "relaxed_in": "r²SCAN", "starting_structure": "a calculated one from the Alexandria database"}, "values": {"mean_charges_e": {"Mg": 1.61, "Co": -0.77, "Ge": -0.42}, "mean_basin_volumes_Å3": {"Mg": 6.0, "Co": 15.5, "Ge": 19.4}}, "ground_state": {"method": "r²SCAN", "program": "our DFT code", "energy_above_hull_meV_per_atom": 63, "magnetic_order": "none"}, "run_times": {"this_property": ["Our DFT code, r²SCAN single point with Bader charges (8 atoms, 800 k-points): 34 s on 4 vCPUs (AMD EPYC)."]}}